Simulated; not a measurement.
{"formula": "Ba5Mg2Sb5F", "space_group": "Cmcm", "property": "spin–orbit splittings at the band edges", "method": {"name": "r²SCAN with spin–orbit coupling", "program": "dft", "known_error": "In our tests on 11 semiconductors with no atom heavier than tellurium, r²SCAN's split-off energies were typically 5% under the measured ones (in Carrier and Wei, arXiv:cond-mat/0403409), while its gaps are usually too narrow, and its spin splittings have had only one test against measurement (Sakano et al., arXiv:1205.3005)."}, "notes": ["The bands, and so the gap, were made self-consistent with spin–orbit coupling, with no atom moved.", "The crystal has an inversion, which with time reversal keeps every level twofold, so no band's spins are split.", "The ground state's gap with the coupling is from another run, whose band edges were sought in another way.", "Coordinates of k are in the reciprocal axes of the conventional cell."], "caution": "Some of these results are doubtful; see the notes after them.", "structure": {"cell": {"a": 4.954, "b": 23.25, "c": 15.421}, "sites": [["Ba", "4a", 0, 0, 0], ["Ba", "4c", 0, 0.0948, 0.25], ["Ba", "4c", 0, 0.8997, 0.25], ["Ba", "8f", 0, 0.2764, 0.6199], ["Mg", "8f", 0, 0.3657, 0.0894], ["Sb", "4c", 0, 0.293, 0.25], ["Sb", "8f", 0, 0.1493, 0.0052], ["Sb", "8f", 0, 0.4893, 0.1584], ["F", "4c", 0, 0.649, 0.25]], "relaxed_in": "r²SCAN+rVV10", "starting_structure": "a guess, made by putting other elements into another crystal's structure, and relaxing or resizing it with learned potentials"}, "values": {"r²SCAN_gap_without_the_coupling_eV": 0.12, "r²SCAN_gap_with_the_coupling_eV": 0.06, "valence_top_at": "Γ", "conduction_bottom_at": "zone-boundary point k = (0, 1, 0)", "valence_spin_splitting_meV": 0, "valence_spin_splitting_coefficient_α_eV_Å": 0, "conduction_spin_splitting_meV": 0, "conduction_spin_splitting_coefficient_α_eV_Å": 0}, "ground_state": {"method": "r²SCAN+rVV10", "program": "dft", "energy_above_hull_meV_per_atom": 0, "magnetic_order": "none"}, "notes_on_the_results": {"notes": ["In so narrow a gap the coupling may have inverted the bands, which this calculation doesn't check.", "Without the coupling, the valence edge at Γ has three levels within 284 meV. With it, the second pair of levels there lies 219 meV lower than the first, and the third 367 meV lower. The closest fit to one threefold level has a split-off energy of 181 meV. That doesn't count as a value, since without the coupling another level lies only 115 meV beyond them, and may be among those pairs.", "Without the coupling, the conduction edge isn't a threefold level that lies clear of the other bands, so it gets no split-off energy.", "The remaining notes are on the crystal's structure and ground state.", "In r²SCAN+rVV10, a gap as narrow as this crystal's is often half the real one, or less.", "Spin–orbit coupling takes the ground state's density of states at the Fermi level from 0.00 to 0.02 per eV per atom."]}, "run_times": {"this_property": ["r²SCAN single point (26 atoms, 10 k-points): 19 s on 4 vCPUs (AMD EPYC).", "r²SCAN single point (26 atoms, 81 k-points): 18 s on 16 vCPUs (AMD EPYC).", "r²SCAN single point with band energies, 2 runs (26 atoms, 40 k-points): 20 s (bands at 9 k-points) and 41 s (bands at 49 k-points) on 16 vCPUs (AMD EPYC).", "r²SCAN+SOC single point with band energies (26 atoms, 20 k-points, with a search for the band edges over many further k-points): 66 s on 16 vCPUs (AMD EPYC).", "Together these used 40 vCPU-minutes."]}}